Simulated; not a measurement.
{"series": "Loss of H from MH3(NH2) as a radical, in the gas", "what_changes": "the central atom, M", "about": "These values are gathered from the members' own records, and the series may have further members that aren't given here. A pair of members is compared in the methods that have both. The methods disagree on it if two put it in opposite orders, each by more than any stated margin, and it's otherwise too close to tell if one is within that margin. Signs are counted likewise. A percentage is null where the mean size is within the margin. Agreement between methods doesn't show that they're right.", "quantities": [{"quantity": "the reaction's enthalpy at 298 K, in kJ/mol", "methods_and_checks": ["Single points, in Gaussian bases, on PBE0-D3(BJ) structures, with shared vibrational and spin–orbit terms. CCSD(T) is in a triple-zeta basis, with MP2's correction to quadruple zeta. A member may never have been made. The check that follows covers only the members that are marked as within it. On 36 measured main-group bond enthalpies (nearly all to H, halogens or alkyls, and none of them to Ga or In), ωB97M-V is off by a mean of 10 kJ/mol (3.1%), and passes the marks that were set beforehand."], "members": [{"member": "SiH3(NH2)", "note": "It's within the check.", "ωB97M-V": 381.2, "PBE0-D3(BJ)": 358.1, "r²SCAN-D4": 358.5, "ωB97M(2)": 381.4, "CCSD(T)": 380.0}, {"member": "GeH3(NH2)", "note": "It's within the check.", "ωB97M-V": 335.3, "PBE0-D3(BJ)": 324.2, "r²SCAN-D4": 323.6, "ωB97M(2)": 341.8, "CCSD(T)": 344.1}, {"member": "SnH3(NH2)", "note": "It's within the check.", "ωB97M-V": 303.8, "PBE0-D3(BJ)": 290.9, "r²SCAN-D4": 288.4, "ωB97M(2)": 307.2, "CCSD(T)": 308.1}], "agreement": {"margin": 4.0, "all methods": {"on_each_member's_sign": {"agree": 3, "disagree": 0}, "on_each_pair's_order": {"agree": 3, "disagree": 0}}, "PBE0-D3(BJ) against ωB97M-V": {"on_each_member's_sign": {"agree": 3, "disagree": 0}, "on_each_pair's_order": {"agree": 3, "disagree": 0}, "mean_difference": -15.7, "mean_absolute_difference_as_percent_of_the_mean_size": 4.6, "mean_absolute_difference_in_changes_between_members_as_percent_of_their_mean_size": 15.5}, "r²SCAN-D4 against ωB97M-V": {"on_each_member's_sign": {"agree": 3, "disagree": 0}, "on_each_pair's_order": {"agree": 3, "disagree": 0}, "mean_difference": -16.6, "mean_absolute_difference_as_percent_of_the_mean_size": 4.9, "mean_absolute_difference_in_changes_between_members_as_percent_of_their_mean_size": 14.2}, "ωB97M(2) against ωB97M-V": {"on_each_member's_sign": {"agree": 3, "disagree": 0}, "on_each_pair's_order": {"agree": 3, "disagree": 0}, "mean_difference": 3.37, "mean_absolute_difference_as_percent_of_the_mean_size": 1.0, "mean_absolute_difference_in_changes_between_members_as_percent_of_their_mean_size": 8.1}, "CCSD(T) against ωB97M-V": {"on_each_member's_sign": {"agree": 3, "disagree": 0}, "on_each_pair's_order": {"agree": 3, "disagree": 0}, "mean_difference": 3.97, "mean_absolute_difference_as_percent_of_the_mean_size": 1.4, "mean_absolute_difference_in_changes_between_members_as_percent_of_their_mean_size": 12.9}}}, {"quantity": "the length of the bond that breaks, in Å", "methods_and_checks": ["Relaxed in PBE0-D3(BJ), in the DFT code. On 33 measured gas-phase bond lengths, PBE0-D3(BJ) is off by a mean of 0.009 Å (0.5%), and passes the marks that were set beforehand."], "members": [{"member": "SiH3(NH2)", "PBE0-D3(BJ)": 1.493}, {"member": "GeH3(NH2)", "PBE0-D3(BJ)": 1.538}, {"member": "SnH3(NH2)", "PBE0-D3(BJ)": 1.718}]}]}